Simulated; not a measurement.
{"formula": "FeAl2Se4", "space_group": "I-4", "property": "orbital make-up of the electronic states", "method": {"name": "r²SCAN, with Löwdin's projections of the states", "program": "our DFT code", "known_error": "In our tests on 61 crystals, our DFT code and VASP agreed within 0.05 eV on a centre and 1 point on a share nine times in ten, but another choice of orbitals often changes a share by 10 to 60% of itself, and typically moves a centre by 0.1 eV, or by 0.3 for an early metal's d and 0.7 for a metal's p."}, "notes": ["Our DFT code projects the states on free atoms' orbitals, made orthogonal by Löwdin's method, and our own script averages over energy, so counts and shares are approximate.", "A shell's centre is the mean energy of the middle 80% of its filled states, over all its element's atoms, and its marks are the means around their 10% and 90% points. Its count includes its share of the bonds, so a formally empty shell has one too.", "Energies are from the valence-band top, and states are counted down to −12 eV, or −17 for Al 3p and Se 4p. A shell may have gaps between its marks, so its centre is a mean and needn't be a level. Weight in a distant band can pull a mark far out, and the centre too.", "The shares of the highest filled and the lowest empty state are means over any states that are degenerate with them. Those within 0.3 eV can differ, since a flatter band nearby can outweigh that state.", "The rest of the states lies in shells that aren't named, such as most elements' outer s, or in no orbital, as between the atoms. Most metals' empty p shells aren't projected on, so their neighbours' counts and shares take in part of that weight.", "These states are calculated without spin–orbit coupling, which would split Se 4p.", "The remaining notes are on the crystal's structure and ground state.", "r²SCAN can choose the wrong magnetic order, or give one to a crystal that really has none."], "caution": "The crystal's structure or ground state is in some doubt; see the notes after the results.", "structure": {"cell": {"a": 5.661, "c": 10.698}, "sites": [["Fe", "2a", 0, 0, 0], ["Al", "2b", 0, 0, 0.5], ["Al", "2c", 0, 0.5, 0.25], ["Se", "8g", 0.2414, 0.2479, 0.63]], "relaxed_in": "r²SCAN", "starting_structure": "a calculated one from the Alexandria database"}, "values": {"filled_shells": {"Fe 3d": {"electrons_per_atom": 6.4, "centre_eV": -3.11, "lower_mark_eV": -4.7, "upper_mark_eV": -0.4}, "Al 3p": {"electrons_per_atom": 1.7, "centre_eV": null, "lower_mark_eV": null, "upper_mark_eV": -2.4}, "Se 4p": {"electrons_per_atom": 4.7, "centre_eV": -3.19, "lower_mark_eV": -5.6, "upper_mark_eV": -1.4}}, "shares_within_0.3_eV_of_the_valence_band_top_percent": {"Fe 3d": 86, "Se 4p": 8, "Al 3p": 3, "the rest": 4}, "shares_within_0.3_eV_of_the_conduction_band_bottom_percent": {"Fe 3d": 82, "Se 4p": 9, "Al 3p": 3, "the rest": 6}, "shares_of_the_highest_filled_state_percent": {"Fe 3d": 83, "Se 4p": 11, "Al 3p": 3, "the rest": 2}, "shares_of_the_lowest_empty_state_percent": {"Fe 3d": 88, "Se 4p": 2, "Al 3p": 2, "the rest": 8}}, "ground_state": {"method": "r²SCAN", "program": "our DFT code", "energy_above_hull_meV_per_atom": 13, "magnetic_order": "antiferromagnetic"}, "notes_on_the_results": {"notes": ["Part of Al 3p lies far down, among the s bands, which pull its lower mark down to −13.5 eV, and can pull its centre too, which comes out at −6.54 eV, so neither is given as a value.", "The remaining notes are on the crystal's structure and ground state.", "Without a U, the gap in r²SCAN of a compound with moments on an open d shell can be several times too narrow."]}, "run_times": {"this_property": ["Our DFT code, r²SCAN single point with density of states (14 atoms, 90 k-points, 594-point k-mesh for the density of states, spin-polarised): 1.8 min on 16 vCPUs (AMD EPYC)."]}}